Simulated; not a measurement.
{"formula": "CsZnNpS3", "space_group": "Cmcm", "property": "effective masses", "method": {"name": "r²SCAN+rVV10 without spin–orbit coupling or phonons, as the bare bands' conductivity masses, averaged over each edge's carriers at 300 K", "program": "The DFT code and BoltzTraP2 26.3.1", "known_error": "We have no test on magnets or on f bands, whose masses depend strongly on the functional."}, "notes": ["A carrier's mass is the harmonic mean over directions.", "The distance to the next band is the least at one k-point, among the states within 0.1 eV of the edge.", "A density-of-states mass is that of one band with both spins which would hold as many carriers.", "The moments are held in their order, which a real crystal may have lost at 300 K. Another order, even of nearly the same energy, can halve or double a heavy mass.", "Values are capped at 50 mₑ. A heavier mass is only rough, and the interpolation's noise can make it far too light.", "In reality an actinide's 5f bands are much changed by spin–orbit coupling and by correlation, which are left out, so the figures for any edge that is made of them are only a rough guide.", "Coordinates of k are in the reciprocal axes of the conventional cell.", "The remaining notes are on the crystal's structure and ground state.", "A partly filled 5f shell has several states in r²SCAN, and a calculation can end in one that is up to 0.1 eV per atom above the lowest, with another gap and another ranking of the magnetic orders.", "The ground state's moments on neptunium are the spins alone, without the orbital moments that spin–orbit coupling brings. The real moments on neptunium, and their order, may be quite different, or they may vanish.", "r²SCAN puts the filled 5f levels of neptunium too high and the empty ones too low, so the real gap may be much wider than r²SCAN's.", "With spin–orbit coupling a gap in r²SCAN+rVV10 is usually too narrow, so it needn't be nearer the real one than the gap without.", "r²SCAN+rVV10 can choose the wrong magnetic order, or give one to a crystal that really has none."], "caution": "Some of these results are doubtful; see the notes after them.", "values": {"electron_mass_mₑ": 0.52, "electron_masses_by_direction_mₑ": {"along a": 0.22, "along c": 1.6, "along b": 1.8}, "electron_density_of_states_mass_mₑ": 0.49, "effective_density_of_conduction_states_at_300_K_per_cm3": 8.6e+18, "conduction_bottom_at": "zone-boundary point k = (0, 1, 0)", "distance_to_the_next_conduction_band_of_its_spin_eV": 0.23, "distance_to_the_conduction_bottom_of_the_other_spin_eV": 0.25, "hole_mass_mₑ": 1.0, "hole_masses_by_direction_mₑ": {"along a": 0.34, "along c": "over 50", "along b": "over 50"}, "hole_density_of_states_mass_mₑ": 3.1, "effective_density_of_valence_states_at_300_K_per_cm3": 1.4e+20, "valence_top_at": "Γ", "distance_to_the_next_valence_band_of_its_spin_eV": 0.0, "distance_to_the_valence_top_of_the_other_spin_eV": 2.31}, "structure": {"cell": {"a": 4.084, "b": 15.21, "c": 10.805}, "sites": [["Cs", "4c", 0, 0.2616, 0.25], ["Zn", "4c", 0, 0.5417, 0.25], ["Np", "4a", 0, 0, 0], ["S", "4c", 0, 0.9497, 0.25], ["S", "8f", 0, 0.3819, 0.5664]], "relaxed_in": "r²SCAN+rVV10", "starting_structure": "a calculated one from the Open Quantum Materials Database"}, "ground_state": {"method": "r²SCAN+rVV10", "program": "dft", "energy_above_hull_meV_per_atom": 3, "magnetic_order": "ferromagnetic", "kind_of_order_is_decided_in_this_method": false}, "notes_on_the_results": {"notes": ["Spin–orbit coupling, which is left out, takes much of r²SCAN+rVV10's gap, so the real masses may be far from these, and even several times lighter.", "Holes, whose edge lies at Γ: 0.34 mₑ along a, 59 along c and 80 along b, with a harmonic mean of 1.02. Their density-of-states mass, that of one band with both spins which would hold as many carriers as all their valleys do, is 3.10 mₑ. At the edge's own wavevector, the next band of its spin lies 0.03 eV lower. Among the states within 0.1 eV of the edge, that vertical distance falls to zero. The other spin's edge lies about 2.31 eV lower.", "The gap of these bands, 0.79 eV, is well under HSE06's, 1.71, so a light band's mass is probably too light.", "The remaining notes are on the crystal's structure and ground state.", "The magnetic order is undecided, since the lowest states are too close to rank with confidence.", "The gap depends on the order: in r²SCAN+rVV10 and on the same k-points, another state, with opposed spins and no net moment, has a gap that is 0.07 eV wider."]}, "run_times": {"this_property": ["r²SCAN+rVV10 single point with band energies, 6 runs (12 atoms, 120 k-points, spin-polarised): from 60 s (bands at 42 k-points) to 2.8 min (bands at 253 k-points) on 16 vCPUs, summing to 12 min.", "BoltzTraP2, band interpolation and Boltzmann transport (12 atoms, 9 bands, 734 irreducible k-points): 19 s on 4 vCPUs (AMD EPYC).", "Together these used 3.1 vCPU-hours."]}}